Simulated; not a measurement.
{"formula": "BaMgAl", "space_group": "I4/mmm", "property": "electric field gradients and quadrupole couplings", "method": {"name": "r²SCAN", "program": "dft", "known_error": "In our tests on 74 crystals, 83 quadrupole couplings of various elements lay typically 10% from the measured ones, and within 25% four times in five, though small ones can be far off."}, "notes": ["The gradients are for atoms at rest. Vzz is the tensor's principal value of largest size. A coupling is the size of eQVzz/h, for the isotope's tabulated quadrupole moment Q (Stone, IAEA, INDC(NDS)-0833, 2021)."], "caution": "Some of these results are doubtful; see the notes after them.", "structure": {"cell": {"a": 4.871, "c": 16.195}, "sites": [["Ba", "4e", 0, 0, 0.174], ["Mg", "4c", 0, 0.5, 0], ["Al", "4e", 0, 0, 0.4043]], "relaxed_in": "r²SCAN", "starting_structure": "a calculated one from the Alexandria database"}, "values": {"sites": {"Ba": {"Vzz_1e21_V_per_m2": 1.4, "asymmetry": 0.0, "isotope": "137Ba", "quadrupole_coupling_size_MHz": 7.99, "highest_NQR_line_MHz": 4.0}, "Mg": {"Vzz_1e21_V_per_m2": 1.39, "asymmetry": 0.69, "isotope": "25Mg", "quadrupole_coupling_size_MHz": 6.71, "highest_NQR_line_MHz": 1.87}, "Al": {"Vzz_1e21_V_per_m2": 0.99, "asymmetry": 0.0, "Vzz_axis": "along c (towards a neighbouring Al)", "isotope": "27Al", "quadrupole_coupling_size_MHz": 3.49, "highest_NQR_line_MHz": 1.05}}}, "ground_state": {"method": "r²SCAN", "program": "dft", "energy_above_hull_meV_per_atom": 48, "magnetic_order": "none"}, "notes_on_the_results": {"notes": ["By Löwdin's projections, Al's p orbital along the axis of Vzz holds 0.82 electrons, and the two across it 0.99 each on average. These counts move charge from anions to cations, so they compare only between sites with like neighbours, and to about 0.03 electron. In our tests an imbalance of under 0.2 electron followed the gradient poorly.", "At Ba and Mg, a coarser mesh of k-points may change the gradient by up to a quarter, or by 0.04 × 10²¹ V/m² where it is small."]}, "run_times": {"this_property": ["r²SCAN single point with electric field gradients (6 atoms, 2,304 k-points): 8 s on 16 vCPUs (AMD EPYC).", "r²SCAN single point with electric field gradients (6 atoms, 1,125 k-points): 13 s on 4 vCPUs (AMD EPYC).", "r²SCAN single point (6 atoms, 512 k-points): 12 s on 4 vCPUs (AMD EPYC).", "Together these used 3.8 vCPU-minutes."]}}